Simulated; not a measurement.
{"formula": "SrAgZn", "space_group": "Imm2", "property": "electric field gradients and quadrupole couplings", "method": {"name": "r²SCAN", "program": "dft", "known_error": "In our tests on 74 crystals, 83 quadrupole couplings of various elements lay typically 10% from the measured ones, and within 25% four times in five, though small ones can be far off."}, "notes": ["The gradients are for atoms at rest. Vzz is the tensor's principal value of largest size. A coupling is the size of eQVzz/h, for the isotope's tabulated quadrupole moment Q (Stone, IAEA, INDC(NDS)-0833, 2021). A site's number counts its element's sites in the structure's order."], "caution": "Some of these results are doubtful; see the notes after them.", "structure": {"cell": {"a": 4.69, "b": 7.884, "c": 7.992}, "sites": [["Sr", "2a", 0, 0, 0], ["Sr", "2b", 0, 0.5, 0.0918], ["Ag", "4d", 0, 0.1989, 0.3838], ["Zn", "4d", 0, 0.3164, 0.7134]], "relaxed_in": "r²SCAN", "starting_structure": "a calculated one from the Open Quantum Materials Database"}, "values": {"sites": {"Sr1": {"Vzz_1e21_V_per_m2": 1.24, "asymmetry": 0.19, "isotope": "87Sr", "quadrupole_coupling_size_MHz": 9.12, "highest_NQR_line_MHz": 1.52}, "Sr2": {"Vzz_1e21_V_per_m2": -0.78, "asymmetry": 0.85, "isotope": "87Sr", "quadrupole_coupling_size_MHz": 5.76, "highest_NQR_line_MHz": 0.901}, "Ag": {"Vzz_1e21_V_per_m2": 4.46, "asymmetry": 0.08}, "Zn": {"Vzz_1e21_V_per_m2": 0.74, "asymmetry": 0.18, "Vzz_axis": "at 67° to its shortest bond (to Ag)", "isotope": "67Zn", "quadrupole_coupling_size_MHz": 2.18, "highest_NQR_line_MHz": 0.65}}}, "ground_state": {"method": "r²SCAN", "program": "dft", "energy_above_hull_meV_per_atom": 11, "magnetic_order": "none"}, "notes_on_the_results": {"notes": ["At Sr1, Sr2 and Ag, a coarser mesh of k-points may change the gradient by up to a quarter, or by 0.04 × 10²¹ V/m² where it is small.", "Where the asymmetry is near 1, Vzz's sign and axis say little."]}, "run_times": {"this_property": ["r²SCAN single point with electric field gradients (6 atoms, 2,916 k-points): 36 s on 16 vCPUs (AMD EPYC).", "r²SCAN single point with electric field gradients (6 atoms, 1,296 k-points): 47 s on 4 vCPUs (AMD EPYC).", "Together these used 13 vCPU-minutes."]}}